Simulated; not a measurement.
{"formula": "Hf3Nb2Ga3", "space_group": "P6_3/mcm", "property": "orbital make-up of the electronic states", "method": {"name": "r²SCAN, with Löwdin's projections of the states", "program": "our DFT code", "known_error": "In our tests on 61 crystals, our DFT code and VASP agreed within 0.05 eV on a centre and 1 point on a share nine times in ten, but another choice of orbitals often changes a share by 10 to 60% of itself, and typically moves a centre by 0.1 eV, or by 0.3 for an early metal's d and 0.7 for a metal's p."}, "notes": ["Our DFT code projects the states on free atoms' orbitals, made orthogonal by Löwdin's method, and our own script averages over energy, so counts and shares are approximate.", "A shell's centre is the mean energy of the middle 80% of its filled states, over all its element's atoms, and its marks are the means around their 10% and 90% points. Its count includes its share of the bonds, so a formally empty shell has one too.", "Energies are from the Fermi level, and states are counted down to −17 eV. A shell may have gaps between its marks, so its centre is a mean and needn't be a level. Weight in a distant band can pull a mark far out, and the centre too.", "Densities of states are of both spins, and are converged to about 5%, except beside narrow peaks and in dips. Those at the Fermi level are averaged over about 0.1 eV, so beside a steep edge they take in its tail.", "The rest of the states lies in shells that aren't named, such as most elements' outer s, or in no orbital, as between the atoms. Most metals' empty p shells aren't projected on, so their neighbours' counts and shares take in part of that weight.", "These states are calculated without spin–orbit coupling, which would split Hf 5d."], "values": {"filled_shells": {"Hf 5d": {"electrons_per_atom": 2.9, "centre_eV": -1.6, "lower_mark_eV": -5.1, "upper_mark_eV": -0.4}, "Nb 4d": {"electrons_per_atom": 4.2, "centre_eV": -1.8, "lower_mark_eV": -5.0, "upper_mark_eV": -0.4}, "Ga 4s": {"electrons_per_atom": 1.0, "centre_eV": -6.66, "lower_mark_eV": -8.2, "upper_mark_eV": -3.2}, "Ga 4p": {"electrons_per_atom": 2.4, "centre_eV": -2.26, "lower_mark_eV": -5.3, "upper_mark_eV": -0.6}}, "states_at_the_fermi_level_per_eV_per_atom": 0.36, "mean_states_per_eV_per_atom_in_ranges_from_the_fermi_level": {"−1.5 to 0 eV": 1.04, "−0.3 to 0 eV": 0.53, "0 to 0.3 eV": 0.37, "0 to 1.5 eV": 0.53}, "shares_at_the_fermi_level_percent": {"Nb 4d": 45, "Hf 5d": 32, "Ga 4p": 18, "Ga 4s": 1, "the rest": 4}, "states_at_the_fermi_level_per_eV_per_atom_of_its_element": {"Hf 5d": 0.31, "Nb 4d": 0.66, "Ga 4s": 0.006, "Ga 4p": 0.18}}, "structure": {"cell": {"a": 7.9, "c": 5.437}, "sites": [["Hf", "6g", 0.2472, 0, 0.25], ["Nb", "4d", "1/3", "2/3", 0], ["Ga", "6g", 0.6039, 0, 0.25]], "relaxed_in": "r²SCAN", "starting_structure": "a measured one from the Crystallography Open Database"}, "ground_state": {"method": "r²SCAN", "program": "our DFT code", "energy_above_hull_meV_per_atom": 0, "magnetic_order": "none"}, "notes_on_the_results": {"notes": ["Within 1.5 eV of the Fermi level the density of states, per eV and atom and averaged over about 0.1 eV, is highest (1.38) at −0.95 eV. It stays above half of that from −1.93 to −0.23 eV. Within 1.5 eV of the Fermi level it is lowest (0.32) at −0.10 eV."]}, "run_times": {"this_property": ["Our DFT code, r²SCAN single point with density of states (16 atoms, 175 k-points, 1,200-point k-mesh for the density of states): 25 s on 16 vCPUs (AMD EPYC)."]}}